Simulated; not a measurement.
{"formula": "Cu3GaAl2Se6", "space_group": "C2", "property": "point defect", "of": {"defect": "Se vacancy", "site": ["Se", "4c", 0.0845, 0.1244, 0.1669]}, "method": {"name": "HSE06 supercell at one k-point, with the atoms held where r²SCAN left them after a search in PBEsol, and corrected for its size", "program": "VASP 6.6.1, with our DFT code for the band gap and the permittivities, and pydefect 0.10.1 for the correction", "known_error": "Seven anion vacancies' levels were 0.5 eV from measured ones on average."}, "notes": ["Only the nearest neighbours are listed, so longer bonds may be left out.", "The remaining notes are on the crystal's structure and ground state.", "r²SCAN puts Cu's and Ag's filled d levels too high, so such a compound's gap is typically 0.6 to 1.1 eV too narrow, and can close."], "caution": "Some of these results are doubtful; see the notes after them.", "values": {"host_band_gap_eV": 1.91, "stable_charges": [2, 0, -1, -2], "transition_levels": [{"charges": "+2/0", "above_valence_band_eV": 0.43, "below_conduction_band_eV": 1.48}, {"charges": "0/-1", "above_valence_band_eV": 1.29, "below_conduction_band_eV": 0.62}, {"charges": "-1/-2", "above_valence_band_eV": 1.71, "below_conduction_band_eV": 0.2}]}, "structure": {"cell": {"a": 7.919, "b": 11.061, "c": 12.521, "beta": 108.43}, "sites": [["Cu", "2a", 0, 0, 0], ["Cu", "2b", 0, 0.2517, 0.5], ["Cu", "4c", 0.1665, 0.5008, 0.3336], ["Cu", "4c", 0.1666, 0.75, 0.8328], ["Ga", "4c", 0.1668, 0.2505, 0.8337], ["Al", "2a", 0, 0.5005, 0], ["Al", "2b", 0, 0.7507, 0.5], ["Al", "4c", 0.1669, 1.0006, 0.3334], ["Se", "4c", 0.0822, 0.6245, 0.1665], ["Se", "4c", 0.0814, 0.8758, 0.6656], ["Se", "4c", 0.0834, 0.3765, 0.6662], ["Se", "4c", 0.0845, 0.1244, 0.1669], ["Se", "4c", 0.25, 0.3762, 0.0013], ["Se", "4c", 0.2495, 0.626, 0.5011]], "relaxed_in": "r²SCAN", "starting_structure": "a guess, made by putting other elements into another crystal's structure, and relaxing or resizing it with learned potentials"}, "ground_state": {"method": "r²SCAN", "program": "our DFT code", "energy_above_hull_meV_per_atom": 1, "magnetic_order": "none"}, "notes_on_the_results": {"notes": ["Charges from +2 to −2 were calculated, in a supercell of 72 atoms whose images lie 11.1 Å apart. There, at one mean-value k-point, away from Γ, VASP relaxed 15 defect structures with PBEsol, and then, with r²SCAN, the best at each charge that the defect held. A relaxation stops, often at its first step in the second functional, once it is predicted to gain under 4 meV more in the first or 8 meV in the second, and that gain is counted. One that runs out of steps may have up to 50 meV left. The size correction (after Kumagai and Oba) uses a static permittivity of 9.6 to 10.1 by axis. Of three sites it is on the one that is lowest at a charge of +2, by 0.01 and 0.04 eV in PBEsol. Its other charges were started only there, and on another site its levels may differ. Of the six sites that Se has, only three were calculated.", "VASP then ran HSE06 on five of the defect's structures and on the perfect cell, with the atoms held. Those are the states that were stable in r²SCAN or might become so, and the hybrid hasn't tested any other charge. The valence-band top is the perfect cell's highest level, moved by r²SCAN's step from its k-point to the true top, and the gap of 1.9 eV is HSE06's by our DFT code.", "As the Fermi level rises through the gap, the defect's charge goes from +2 to 0, then −1, then −2. (+2/0) lies 0.43 eV above the valence-band top and 1.48 eV below the conduction-band bottom. It takes more than one electron at once (negative U), and there the charge +1 lies 0.71 eV higher. (0/−1) lies 1.29 eV above the valence-band top and 0.62 eV below the conduction-band bottom. (−1/−2) lies 1.71 eV above the valence-band top and 0.20 eV below the conduction-band bottom.", "Counting from the valence-band top, the study from r²SCAN's energies, in the same gap, has (+2/0) at 0.35 eV; (0/−1) at 1.37 eV; (−1/−2) at 1.78 eV.", "At a charge of +2, one Al atom nearby moves 1.2 Å away from the site, and then has 3 Se at 2.34 to 2.38 Å and 2 Cu at 2.70 to 2.78 Å. At a charge of 0, one Cu atom nearby moves 1.0 Å towards the site, and then has 1 Cu at 2.47 Å, 3 Se at 2.64 to 2.83 Å, 1 Ga at 2.73 Å and 1 Al at 2.78 Å, while one other Cu atom moves 0.9 Å towards the site. At a charge of −1, with one unpaired electron and 62% of the atoms' spin on one Ga, one Al, two Cu and one Se, one Cu atom nearby moves 1.1 Å towards the site, and then has 1 Cu at 2.43 Å, 1 Al at 2.63 Å, 2 Se at 2.63 to 2.71 Å and 1 Ga at 2.70 Å, while one other Cu atom moves 1.0 Å towards the site. At a charge of −2, one Cu atom nearby moves 1.2 Å towards the site, and then has 1 Cu at 2.38 Å, 1 Al at 2.51 Å, 1 Ga at 2.60 Å and 2 Se at 2.60 to 2.83 Å, while one other Cu atom moves 1.2 Å towards the site.", "That near the conduction-band bottom, and at so high a charge, (−1/−2) may not lie in the gap at all, given the error of the correction for the cell's size."]}, "run_times": {"this_property": ["Our DFT code, r²SCAN single point (24 atoms, 24 k-points): 23 s on 4 vCPUs (AMD EPYC).", "Our DFT code, HSE06 single point with band energies (24 atoms, 45 k-points, bands at 1 k-point): 8.0 min on 32 vCPUs (AMD EPYC).", "Our DFT code, r²SCAN single point with band energies (24 atoms, 45 k-points, bands at 4 k-points): 18 s on 16 vCPUs (AMD EPYC).", "Our DFT code, r²SCAN DFPT Γ-point phonons, permittivity and Born charges with their ground state (24 atoms, 45 k-points, 192-point k-mesh for the density and further k-points of its own for the field's response): 12 min on 16 vCPUs (AMD EPYC).", "pydefect, finite-size charge corrections, 20 runs: 2 to 4 s each on 4 vCPUs, summing to 49 s.", "Its runs, timed or not, include those on the perfect crystal, and the semilocal search for the defect's structures."]}}